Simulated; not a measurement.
{"formula": "Cs3IrCl7", "space_group": "P4/mbm", "property": "Mössbauer parameters", "of": {"nucleus": "193Ir"}, "method": {"name": "r²SCAN+rVV10", "program": "dft", "known_error": "These runs use the DFT code's usual PAW data, as the ground state did."}, "notes": ["The hyperfine field rests on the calculated magnetic order, leaves out its orbital and dipolar parts, which can be as large, and isn't given as a value. It has hardly been tested at this nucleus, and may be several times off.", "Spin–orbit coupling is left out, which can move the gradients at and beside Ir. In our tests it moved some heavy elements' by next to nothing, and Bi's in Bi₂Se₃ by over half.", "The gradients are those of the magnetic state, whose order, uneven filling of the orbitals or slight distortion can give a site a gradient or an asymmetry that the structure's symmetry forbids.", "The gradient at Ir depends on how its open d shell is filled, which spin–orbit coupling, left out here, can change. In our tests on four salts of Fe with nearly degenerate d orbitals, the splittings were mostly 1.6 to 3 times too large.", "The remaining notes are on the crystal's structure and ground state.", "Without a U, the gap in r²SCAN+rVV10 of a compound with moments on an open d shell can be several times too narrow.", "The magnetic orders were compared without spin–orbit coupling, which is strong on Ir, and can change which is lowest.", "r²SCAN+rVV10 can choose the wrong magnetic order, or give one to a crystal that really has none."], "structure": {"cell": {"a": 9.854, "c": 7.08}, "sites": [["Cs", "2a", 0, 0, 0], ["Cs", "4h", 0.1799, 0.6799, 0.5], ["Ir", "2d", 0, 0.5, 0], ["Cl", "2b", 0, 0, 0.5], ["Cl", "4g", 0.1689, 0.6689, 0], ["Cl", "8k", 0.3828, 0.8828, 0.2308]], "relaxed_in": "r²SCAN+rVV10", "starting_structure": "a calculated one from the Alexandria database"}, "values": {"sites": {"Ir": {"isomer_shift_mm_per_s": -1.06, "quadrupole_splitting_mm_per_s": -6.27, "Vzz_1e21_V_per_m2": -40.7, "asymmetry": 0, "Vzz_axis": "at right angles to c (towards a neighbouring Cl)", "contact_hyperfine_field_T": null}}}, "ground_state": {"method": "r²SCAN+rVV10", "program": "dft", "energy_above_hull_meV_per_atom": 32, "magnetic_order": "antiferromagnetic"}, "notes_on_the_results": {"notes": ["The parameters are for atoms at rest. Velocities are for the γ ray of 73 keV. The splitting has the sign of eQVzz, for the ground level's tabulated quadrupole moment Q of +751 mb (Stone, IAEA, INDC(NDS)-0833, 2021).", "At Ir the calculation gives a contact hyperfine field of size 27.7 T.", "By Löwdin's projections in the DFT code, Ir's d orbitals hold 7.38 electrons, and dxy + dx²−y² − (dxz + dyz)/2 − dz² is −0.58, with z along the axis of Vzz. These counts move charge from anions to cations, so they compare only between sites with like neighbours, and to about 0.03 electron. A positive imbalance makes Vzz more positive, but uneven p orbitals, which aren't counted, often outweigh it.", "The isomer shift is against Ir metal, from the density at the nucleus by a straight line that is fitted to the measured shifts of 7 sites. So few sites make the known error itself unsure, and five of them are complex ions, which we calculated in salts of our own choice.", "The remaining notes are on the crystal's structure and ground state.", "We don't give the band gap with spin–orbit coupling, which is in doubt."]}, "run_times": {"this_property": ["r²SCAN+rVV10 single point with electric field gradients (44 atoms, 32 k-points, spin-polarised): 87 s on 16 vCPUs (Intel Xeon).", "r²SCAN+rVV10 single point (44 atoms, 32 k-points, spin-polarised): 3.3 min on 16 vCPUs (Intel Xeon).", "Together these used 76 vCPU-minutes."]}}